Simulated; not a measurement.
{"formula": "CaI2", "space_group": "P-3m1", "property": "relaxed structure and ground state", "method": {"name": "PBE", "program": "VASP 6.6.1", "in_general": "The crystal is relaxed with density functional theory in VASP, a plane-wave PAW code, using PBE, a GGA functional, with spin. DFT starts from a learned potential's guess (PET-MAD or PET-OMat) where that lies near the starting structure, and from the starting structure too where the guess goes far. A few collinear magnetic orders are tried wherever a moment survives, and the relaxation keeps the starting symmetry unless such an order lowers it. All this is at 0 K, for perfectly ordered crystals, without zero-point energy, spin–orbit coupling, a Hubbard U or long-range dispersion forces. VASP gives the energies, forces and stresses, and our own optimiser moves the atoms and the cell, with the stress corrected for the finite cutoff.", "caveats": ["Spin–orbit coupling, which is left out, may narrow this gap. In our tests on 207 iodides, pooled over methods from PBE and r²SCAN to hybrids and G₀W₀, it took 0.2 eV off the gap in the median, and up to 0.5."]}, "structure": {"cell": {"a": 4.543, "c": 7.874}, "sites": [["Ca", "1a", 0, 0, 0], ["I", "2d", "1/3", "2/3", 0.2238]], "relaxed_in": "PBE", "starting_structure": "a calculated one from the Materials Project", "before_relaxation": {"space_group": "P-3m1", "cell": {"a": 4.529, "c": 7.21}, "sites": [["Ca", "1a", 0, 0, 0], ["I", "2d", "1/3", "2/3", 0.2443]]}}, "values": {"volume_Å3_per_atom": 46.91, "density_g_per_cm3": 3.47, "formation_energy_eV_per_atom": -1.646, "band_gap_eV": 3.9, "least_direct_gap_eV": 4.34, "magnetic_order": "none"}, "measured": ["Measured at an unlisted temperature: a = 4.480 Å and c = 6.960 Å (Wyckoff, Crystal Structures, volume 1, 1963; COD 9009097). The relaxed volume is 16.3% larger. Only the cell is compared, since that entry's coordinates are uncertain."], "notes_on_the_results": {"notes": ["Relaxed CaI₂: space group P-3m1, 3 atoms in the primitive cell, 46.91 Å³ per atom, 3.47 g/cm³", "Neighbours: Ca has 6 I at 3.16 Å [CaI₆ octahedron]. I has 3 Ca at 3.16 Å.", "The strongest bonds, judged by their lengths, form layers, and the shortest contact between those is I–I at 5.08 Å.", "Formation energy: −1.646 eV per atom, from fcc Ca (space group Fm-3m) and solid I₂ (space group Cmce).", "Magnetism: no moments survive from a start with parallel spins.", "Band gap (PBE): 3.90 eV, indirect, from Γ to M. The least direct gap is 4.34 eV, at a point near k = (0, 0.31, 0.12). Spin–orbit coupling, which is left out, may narrow this gap. In our tests on 207 iodides, pooled over methods from PBE and r²SCAN to hybrids and G₀W₀, it took 0.2 eV off the gap in the median, and up to 0.5. Here k is in the reciprocal axes of the conventional cell."]}, "run_times": {"this_calculation": ["VASP, PBE single point (3 atoms, 48 k-points, spin-polarised, light settings): 9 s on 16 vCPUs (Intel Xeon).", "The learned potential PET-OMat, finite-difference Hessian to precondition DFT's relaxation, 3 runs (3 atoms): 10 to 11 s each on 4 vCPUs (AMD EPYC), summing to 32 s.", "VASP, PBE relaxation, 3 runs (3 atoms): from 22 s (48 k-points, 3 steps) to 44 s (48 k-points, 6 steps) on 16 vCPUs, summing to 1.8 min.", "VASP, PBE single point with band energies (3 atoms, 75 k-points, bands at 125 k-points): 24 s on 16 vCPUs (AMD EPYC).", "Together these used 39 vCPU-minutes."]}}